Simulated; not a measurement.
{"formula": "GaTi3N2", "space_group": "P6_3/mmc", "property": "relaxed structure and formation energy", "method": {"name": "r²SCAN", "program": "dft", "known_error": "On compounds other than oxides and halides in our tests, it missed measured formation enthalpies by 0.06 eV per atom and volumes by 1.6% on average. Its competing phases and elements may have used any of our builds. Put on one zero, their energies agreed within 0.13 meV per atom in nine of ten, but about one magnetic run in fifty ended in another state."}, "notes": ["A learned potential took the relaxation's first steps, and DFT finished it. No distortion of lower symmetry was looked for, except any that an order of spins or orbitals brings, so the crystal may be unstable against one.", "The hull is built from a list of measured and predicted phases of these elements, in the same method. Most of those were relaxed by a learned potential and then loosely by DFT, which in a few left the potential's cell as it was.", "In our tests the cohesive energies of 22 transition metals missed by 0.4 eV per atom on average, and a compound carries its elements' errors in proportion.", "The states at the Fermi level are averaged over about 0.1 eV.", "A label such as Ti1 counts that element's sites, in the structure's order.", "The formation energy is relative to α-Ga, ω-Ti (lower in r²SCAN than its usual form) and N₂ molecules.", "Our list of phases has no other structure of this formula, so none was compared."], "structure": {"cell": {"a": 2.998, "c": 18.118}, "sites": [["Ga", "2b", 0, 0, 0.25], ["Ti", "2a", 0, 0, 0], ["Ti", "4f", "1/3", "2/3", 0.1308], ["N", "4f", "1/3", "2/3", 0.5687]], "relaxed_in": "r²SCAN", "before_relaxation": {"source": "a calculated one from the Open Quantum Materials Database", "space_group": "P6_3/mmc", "cell": {"a": 3.01, "c": 18.12}, "sites": [["Ga", "2b", 0, 0, 0.25], ["Ti", "2a", 0, 0, 0], ["Ti", "4f", "1/3", "2/3", 0.1304], ["N", "4f", "1/3", "2/3", 0.5689]]}}, "values": {"formation_energy_eV_per_atom": -1.523, "energy_above_hull_meV_per_atom": 21, "cohesive_energy_eV_per_atom": 5.93, "band_gap_eV": 0.0, "states_at_fermi_level_per_eV_per_atom": 0.58, "unenhanced_sommerfeld_coefficient_mJ_per_K2_per_mol_of_atoms": 1.36, "density_g_per_cm3": 5.68, "volume_Å3_per_atom": 11.75, "magnetic_order": "none", "dimensions_of_bonding": 3, "is_polar": false, "nearest_neighbours_Å": {"Ti–N": 2.06, "Ga–Ti": 2.77}, "neighbours": {"Ga": "6 Ti at 2.77 Å and 6 Ga at 3.00 Å [anticuboctahedron]", "Ti1": "6 N at 2.13 Å and 12 Ti (6 at 2.93 and 6 at 3.00 Å) [TiN₆ octahedron]", "Ti2": "3 N at 2.06 Å, 3 Ga at 2.77 Å and 9 Ti (3 at 2.93 and 6 at 3.00 Å)", "N": "6 Ti (3 at 2.06 and 3 at 2.13 Å) [NTi₆ octahedron]"}, "lowest_mixture_of_other_formulas": [{"formula": "GaTi4N3", "space_group": "P6_3/mmc", "share_of_atoms": 0.667, "formation_energy_eV_per_atom": -1.653, "structure_is_by_analogy": true}, {"formula": "Ti2GaN", "space_group": "P6_3/mmc", "share_of_atoms": 0.333, "formation_energy_eV_per_atom": -1.325, "structure_is_from": "the Materials Project"}], "energy_above_that_mixture_meV_per_atom": 21}, "notes_on_the_results": {"notes": ["Through its 6 N, Ti1 shares edges with 12 Ti, and corners with 6 Ti (Ti–N–Ti 177°). Through its 3 N, Ti2 shares edges with 3 Ti, and corners with 9 Ti (Ti–N–Ti 93 to 177°). That count leaves out Ga.", "The relaxed crystal is itself among the listed phases, one from OQMD.", "No lower state came from starting with parallel or opposed spins."]}, "run_times": {"relaxation_and_ground_state": ["The learned potential PET-MAD, first guess at the structure, which DFT may not use (12 atoms): 14 s on 4 vCPUs (Intel Xeon).", "r²SCAN single point, 9 runs (12 atoms): from 9 s (288 k-points, light settings) to 28 s (288 k-points, spin-polarised, light settings) on 4 vCPUs, summing to 3.2 min.", "r²SCAN single point, 2 runs (24 atoms, 144 k-points, spin-polarised, light settings): 15 to 27 s each on 16 vCPUs (AMD EPYC).", "r²SCAN relaxation (12 atoms, 288 k-points, 5 steps): 18 s on 4 vCPUs (Intel Xeon 6975P-C).", "r²SCAN single point with band energies (12 atoms, 507 k-points, bands at 162 k-points): 15 s on 4 vCPUs (Intel Xeon 6975P-C).", "Together these used 27 vCPU-minutes."]}}